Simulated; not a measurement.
{"property": "migration barrier, by several methods", "host": "ZrO2", "host_structure": "monoclinic", "defect": "interstitial Pt", "charge": 2, "unpaired_electrons": 0, "definition": "The highest point of the lowest path that was found on which the guest can travel without end in at least one direction, counted from the defect's lowest form (a form is a relaxed local minimum), at a fixed charge and spin. As for diffusion in equilibrium, the path needn't pass through that form, though a guest that starts there has to get out of it first. The guest may take a host atom's site while that atom stays beside it (within 3.3 Å for the lowest form, unless the path has a lower one, and about 4.7 Å on the way, or 0.3 Å more in the larger cell). It leaves out the energy to form the defect, and any trapping at others. That path is r²SCAN's, for travel along [1 0 1]. A rough first look in r²SCAN tried the charges +2, +1 and 0. This one was taken as the lowest of those over part of the gap. It needn't be the stable one at a given Fermi level.", "in_every_method": "The structures are r²SCAN's, in fixed supercells on the host's r²SCAN lattice, and the other methods' values are at those. A method shares the doubts of those that it builds on. There is no zero-point, thermal or spin–orbit term, and the two functionals have no added dispersion term. The values are for supercells with no spin polarisation, and a state with opposite moments on two parts of the defect can be lower. A charged cell has a uniform background, and no correction, which would nearly cancel in a barrier.", "check_against_measurements": "The only measured barriers of interstitials in oxides were of H, Li and He in TiO₂, SnO₂ and In₂O₃. The methods agreed far better with each other than with those. The search can miss a lower form or path, which no later method would mend, and a measured barrier can include trapping or be along a harder direction.", "methods": [{"method": "r²SCAN", "program": "dft", "how": "Plane-wave PAW DFT, on the host's r²SCAN lattice, with the supercell fixed and all atoms free. Forms were relaxed from many starts and joined by climbing-image elastic bands, in r²SCAN at 420 eV, in 96 sites with one mean-value k-point. The search then went on from its low forms and hops in 240 sites with the Γ point. In all it took 155 relaxations and 131 bands in r²SCAN. r²SCAN's barrier is from single points on the deciding structures, at 520 eV with one mean-value k-point. Those runs were made earlier, and aren't among the times below.", "known_error": "It missed 5 measured barriers in oxides by 0.42 eV on average (at worst 1.16 too low).", "barrier_eV": 3.71}, {"method": "HSE06", "program": "dft", "how": "r²SCAN's value, plus the change from r²SCAN to HSE06 in self-consistent single points, in 96 sites at 520 eV with one mean-value k-point.", "known_error": "It missed 5 measured barriers in oxides by 0.44 eV on average (at worst 1.17 too low).", "barrier_eV": 3.76}, {"method": "RPA+ on r²SCAN's orbitals", "program": "dft", "how": "r²SCAN's value, plus the change from r²SCAN to exact exchange with random-phase correlation and a local short-range correction, evaluated once on r²SCAN's orbitals. That is for the whole cell of 96 sites at 500 eV, without the cores' correlation, at the one k-point (½, ½, 0).", "known_error": "It missed 5 measured barriers in oxides by 0.47 eV on average (at worst 1.16 too low). Another k-point moved its change by up to 0.24 eV in a test with a small gap, and by 0.03 or less in four others.", "barrier_eV": 3.85, "each_run_with_its_scf": ["28.3 minutes on 32 vCPUs, with 25 GiB", "29.2 minutes on 32 vCPUs, with 25 GiB"]}, {"method": "RPA+ on HSE06's orbitals", "program": "dft", "how": "HSE06's value, plus the change from HSE06 to exact exchange with random-phase correlation and a local short-range correction, evaluated once on HSE06's orbitals. That is for the whole cell of 96 sites at 500 eV, without the cores' correlation, at the one k-point (½, ½, 0).", "known_error": "It missed 5 measured barriers in oxides by 0.47 eV on average (at worst 1.16 too low). Other k-points moved its change by up to 0.05 eV in five hops in Si and Ge.", "barrier_eV": 3.89, "each_run_with_its_scf": ["38.9 minutes on 32 vCPUs, with 38 GiB", "37.7 minutes on 32 vCPUs, with 38 GiB"]}, {"method": "CCSD(T) embedded in RPA+", "program": "dft", "how": "The value in RPA+ on HSE06's orbitals, plus the change when coupled cluster with singles, doubles and perturbative triples replaces it for a region around the defect, in the same cell and at the same k-point. It keeps about 8 to 11 virtual natural orbitals for each occupied one, with an MP2 correction for more. The rest of the crystal stays in RPA+.", "known_error": "It missed 5 measured barriers in oxides by 0.46 eV on average (at worst 1.13 too low). A larger region or more virtual orbitals moved it by up to 0.03 eV in five simple closed-shell hops.", "why_null": "It wasn't run, since a region of whole shells, with all the nearest neighbours of the atoms that change, would have over about 48 occupied orbitals, the limit that was set for these machines' memory.", "barrier_eV": null}], "structures": {"about": "r²SCAN's places in the smaller cell, in Å, of the atoms near the change, at the minimum and then at the saddle, where like atoms are paired by nearness. The saddle needn't lie beside the minimum, so the arrows needn't show a single hop, and an atom's periodic image may be nearer to the guest than the place that is shown.", "unit_cell_ang": [[5.154, 0.0, 0.0], [0.0, 5.226, 0.0], [-0.872, 0.0, 5.259]], "supercell_ang": [[-1.744, 0.0, 10.518], [9.436, 0.0, 5.259], [-0.872, 10.451, 5.259]], "atoms": ["Pt 0.00 0.00 0.00 → -1.32 0.12 -2.56", "O -1.89 1.33 -2.45 → -1.32 1.98 -2.91", "Zr -0.79 -0.18 -3.72 → 0.03 0.03 -4.95", "O 0.08 -0.90 -1.79 → -0.01 -1.01 -1.69", "O -2.32 -1.35 -2.67 → -2.42 -1.53 -2.54", "O 0.38 -1.74 -4.40 → 0.40 -1.87 -4.45", "O 1.00 0.86 -3.47 → 1.13 0.78 -3.47", "O -0.08 0.90 1.79 → 0.05 0.88 1.87", "O 0.52 1.73 -0.87 → 0.51 1.69 -0.81", "O -0.53 -1.73 0.87 → -0.52 -1.78 0.94", "O -1.47 1.28 -5.08 → -1.50 1.33 -5.36", "Zr -1.29 2.86 -1.09 → -1.24 2.91 -1.05", "O 1.36 1.74 -6.12 → 1.22 1.55 -5.95", "O 0.75 -0.86 -7.05 → 0.72 -0.77 -6.86", "Zr -3.50 0.23 -1.49 → -3.69 0.12 -1.35", "Zr -3.05 2.41 -4.12 → -3.04 2.43 -4.22", "O -1.95 -1.25 -5.30 → -1.84 -1.25 -5.47", "O -2.39 3.88 -2.72 → -2.51 3.99 -2.74", "O -4.20 0.85 -3.45 → -4.05 0.84 -3.32", "Zr -1.98 -0.19 1.70 → -1.71 -0.20 1.53", "Zr 1.99 0.19 -1.70 → 1.77 0.21 -1.49", "O -2.46 1.30 0.18 → -2.35 1.26 0.06", "O 2.46 -1.30 -0.18 → 2.37 -1.27 -0.09", "O 0.39 3.49 -4.44 → 0.44 3.52 -4.51", "O -0.05 4.33 -1.81 → -0.07 4.38 -1.80", "Zr -1.31 -2.47 -1.08 → -1.28 -2.52 -0.99", "Zr 1.31 2.47 1.08 → 1.26 2.39 1.09", "Zr -0.40 -2.42 -6.31 → -0.39 -2.56 -6.43", "Zr -0.80 5.00 -3.71 → -0.82 4.96 -3.72", "O -2.87 -1.27 -0.04 → -2.84 -1.29 -0.03", "O 2.87 1.28 0.04 → 2.87 1.25 0.12", "O -1.95 3.97 -5.34 → -1.93 3.96 -5.39", "Zr 2.53 0.19 -6.80 → 2.67 0.21 -6.85", "O -4.69 1.77 -0.85 → -4.69 1.77 -0.80", "Zr -0.37 2.85 -6.33 → -0.40 2.91 -6.42", "Zr -2.68 0.22 -6.69 → -2.65 0.20 -6.86"]}, "run_times": ["r²SCAN single point, in the DFT code, 2 runs (97 atoms): 12 to 15 s each on 16 vCPUs (AMD EPYC).", "HSE06 single point, in the DFT code, 2 runs (97 atoms): 75 to 76 s each on 16 vCPUs (AMD EPYC).", "RPA+ single point on r²SCAN's orbitals, in the DFT code, 2 runs (97 atoms): 1,700 to 1,754 s each on 32 vCPUs (AMD EPYC).", "RPA+ single point on HSE06's orbitals, in the DFT code, 2 runs (97 atoms): 2,262 to 2,335 s each on 32 vCPUs (AMD EPYC)."]}